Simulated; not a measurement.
{"formula": "CuAlZrS4", "space_group": "Imma", "property": "lattice thermal conductivity", "of": {"temperature_K": 300}, "method": {"name": "the phonons' Boltzmann equation with three-phonon, four-phonon and isotope scattering, and wave-like tunnelling between branches, on forces from r²SCAN", "program": "The DFT code, phono3py 4.13 and FourPhonon 1.3, with our own scripts for the force constants", "known_error": "In our test of r²SCAN near 300 K on 7 crystals with such strongly damped phonons, it was typically a factor of 1.4 from the measured value, and mostly too low."}, "notes": ["The crystal is taken as perfectly ordered, and any mixing of its elements on one kind of site, as in a solid solution, would usually lower the conductivity, and greatly if their masses differ widely.", "The conductivity is a mean over directions, for the perfect lattice as it is at 0 K, whether or not that survives to this temperature.", "The force constants were fitted to the forces in 100 randomly displaced supercells, without the long-range forces of Born charges, for which the crystal's gap in r²SCAN is too narrow.", "The strongest bonds set the cubic forces' share, which says little of a loosely held atom.", "The carriers' medians are weighted by the heat that each mode carries, and that of the free path needn't be the product of the other two. These medians follow whichever modes still carry the heat, so more scattering can raise them.", "Branches are counted from the lowest at each wavevector.", "The phonons' mesh has 490 wavevectors, and a listed mode's share of the heat is that of all its equivalent wavevectors together. The modes nearest Γ also stand for the longer waves that the mesh misses, so their shares, and those of the lowest frequencies, depend on the mesh.", "Tunnelling between branches is in the conductivity, and is left out of the shares of the heat and of the medians.", "An element's sites are numbered in the order in which the structure lists them.", "Wavevectors q are in the reciprocal axes of the conventional cell.", "The remaining notes are on the crystal's structure and ground state.", "r²SCAN puts Cu's and Ag's filled d levels too high, so such a compound's gap is typically 0.6 to 1.1 eV too narrow, and can close."], "caution": "Some of these results are doubtful; see the notes after them.", "structure": {"cell": {"a": 7.148, "b": 7.246, "c": 10.286}, "sites": [["Cu", "4e", 0, 0.25, 0.633], ["Al", "4c", 0.25, 0.25, 0.25], ["Zr", "4a", 0, 0, 0], ["S", "8h", 0, 0.0229, 0.2498], ["S", "8i", 0.2497, 0.25, 0.4929]], "relaxed_in": "r²SCAN", "starting_structure": "a calculated one from the Alexandria database"}, "values": {"conductivity_W_per_m_K": 2.9, "conductivity_by_axis_W_per_m_K": {"a": 3.2, "b": 3.1, "c": 2.5}, "isotopically_pure_conductivity_W_per_m_K": 3.0, "conductivity_in_100_nm_grains_W_per_m_K": 1.9, "conductivity_by_axis_within_one_100_nm_grain_W_per_m_K": {"a": 2.1, "b": 2.1, "c": 1.5}, "frequency_below_which_heat_is_carried_in_100_nm_grains_cm-1": {"50%": 55, "90%": 176}, "percent_of_heat_by_the_lowest_three_branches_in_100_nm_grains": 67, "lattice_thermal_diffusivity_mm2_per_s": 1.5, "isochoric_heat_capacity_MJ_per_m3_K": 1.95, "heat_carriers": {"median_free_path_nm": 53, "median_speed_km_per_s": 2.8, "median_lifetime_ps": 16, "percent_of_heat_capacity_that_carries_half_the_heat": 0.33}, "frequency_below_which_heat_is_carried_cm-1": {"50%": 44, "90%": 145}, "percent_of_heat_by_frequency_cm-1": {"0 to 25": 20, "25 to 50": 40, "50 to 75": 21, "75 to 100": 4, "100 to 125": 2, "125 to 150": 4, "150 to 175": 3, "175 to 200": 1, "200 to 225": 1, "over 225": 5}, "percent_of_heat_by_branch": {"1": 25, "2": 36, "3": 18, "4": 2, "5": 1, "6": 2, "7 to 42": 16}, "modes_that_carry_the_most_heat": [{"branch": 2, "at": "q = (1/7, 0, 0)", "equivalent_wavevectors": 2, "frequency_cm-1": 24, "speed_km_per_s": 3.5, "lifetime_ps": 83, "percent_of_heat": 4.5}, {"branch": 2, "at": "q = (0, 0, 1/5)", "equivalent_wavevectors": 2, "frequency_cm-1": 23, "speed_km_per_s": 3.5, "lifetime_ps": 77, "percent_of_heat": 4.0}, {"branch": 3, "at": "q = (0, 1/7, 0)", "equivalent_wavevectors": 2, "frequency_cm-1": 42, "speed_km_per_s": 6.2, "lifetime_ps": 23, "percent_of_heat": 3.9}, {"branch": 3, "at": "q = (1/7, 0, 1/5)", "equivalent_wavevectors": 4, "frequency_cm-1": 57, "speed_km_per_s": 5.6, "lifetime_ps": 16, "percent_of_heat": 3.8}, {"branch": 3, "at": "q = (1/7, 0, 0)", "equivalent_wavevectors": 2, "frequency_cm-1": 41, "speed_km_per_s": 5.7, "lifetime_ps": 26, "percent_of_heat": 3.8}, {"branch": 2, "at": "q = (0, 1/7, 0)", "equivalent_wavevectors": 2, "frequency_cm-1": 22, "speed_km_per_s": 3.3, "lifetime_ps": 79, "percent_of_heat": 3.7}, {"branch": 1, "at": "q = (0, 0, 1/5)", "equivalent_wavevectors": 2, "frequency_cm-1": 21, "speed_km_per_s": 2.9, "lifetime_ps": 90, "percent_of_heat": 3.1}, {"branch": 1, "at": "q = (1/7, 1/7, 0)", "equivalent_wavevectors": 4, "frequency_cm-1": 32, "speed_km_per_s": 3.1, "lifetime_ps": 40, "percent_of_heat": 2.9}], "heat_capacity_weighted_anharmonic_linewidth_percent_of_frequency": 4.7, "cubic_forces_at_classical_thermal_displacements_percent_of_harmonic": 19, "four_phonon_percent_of_heat_carrying_phonons_scattering": 11, "tunnelling_percent_of_conductivity": 10}, "ground_state": {"method": "r²SCAN", "program": "dft", "energy_above_hull_meV_per_atom": 46, "magnetic_order": "none"}, "notes_on_the_results": {"notes": ["The conductivity would be 11% higher without four-phonon scattering, and unchanged in the relaxation-time approximation.", "Our own correction for the longest sound waves, which phono3py's mesh samples poorly, gives 18% of the conductivity.", "The grains' walls are taken to scatter every phonon. The conductivity in grains includes 0.29 W/(m K) of tunnelling, which was calculated again with the walls' scattering added to the modes' widths. The values by axis within one grain include tunnelling.", "Tunnelling isn't calculated again for the mean values without four-phonon scattering and with one isotope of each element, but is held at 0.29 W/(m K).", "By the fitted force constants, the lowest optical mode at Γ is 59 cm⁻¹, with 70% of its kinetic energy on Zr and 18% on S (16% on S1); and the lowest mode of the waves that double the cell, at q = (1/2, 0, 1/2), is 38 cm⁻¹, with 71% of its kinetic energy on Zr and 23% on S (19% on S2). Under 40 cm⁻¹ the fit can be off by tens of cm⁻¹, and can hide a weak instability. A mode can be low because its atoms are heavy, so these shares needn't show which atom is held most loosely.", "At 300 K its phonons are strongly damped. Heat then also shifts their frequencies, which is left out, and can change the value by a third or more.", "A separate calculation of its harmonic spectrum, by frozen waves, found no imaginary mode at its own wavevectors."]}, "run_times": {"this_property": ["Drawing of randomly displaced supercells: 2 s on 4 vCPUs (AMD EPYC).", "r²SCAN single point, 104 runs: from 13 s (42 atoms, 24 k-points) to 65 s (70 atoms, 36 k-points) on 16 vCPUs (AMD EPYC), summing to 49 min.", "phono3py and FourPhonon, phonon Boltzmann transport with three-phonon scattering and randomly sampled four-phonon processes, after a fit of force constants to given forces (14 atoms, 490 three-phonon q-points): 3.9 min on 16 vCPUs (AMD EPYC).", "Together these used 14 vCPU-hours."]}}